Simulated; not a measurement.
{"formula": "BaIrSbO6", "space_group": "P312", "property": "effective masses", "method": {"name": "r²SCAN without spin–orbit coupling or phonons, as the bare bands' conductivity masses, averaged over each edge's carriers at 300 K", "program": "The DFT code and BoltzTraP2 26.3.1", "known_error": "We have no test on magnets or on bands as narrow as its electrons', whose masses depend strongly on the functional, and whose real carriers often hop as small polarons."}, "notes": ["A carrier's mass is the harmonic mean over directions.", "The distance to the next band is the least at one k-point, among the states within 0.1 eV of the edge.", "The moments are held in their order, which a real crystal may have lost at 300 K. Another order, even of nearly the same energy, can halve or double a heavy mass.", "Values are capped at 50 mₑ. A heavier mass is only rough, and the interpolation's noise can make it far too light.", "The remaining notes are on the crystal's structure and ground state.", "The ground state's two gaps alone don't show whether spin–orbit coupling has inverted the bands.", "With spin–orbit coupling a gap in r²SCAN is usually too narrow, unless the bands are inverted, so it needn't be nearer the real one than the gap without.", "The magnetic orders were compared without spin–orbit coupling, which is strong on Ir, and can change which is lowest.", "r²SCAN can choose the wrong magnetic order, or give one to a crystal that really has none."], "caution": "Some of these results are doubtful; see the notes after them.", "structure": {"cell": {"a": 5.304, "c": 5.761}, "sites": [["Ba", "1a", 0, 0, 0], ["Ir", "1d", "1/3", "2/3", 0.5], ["Sb", "1f", "2/3", "1/3", 0.5], ["O", "6l", 0.0047, 0.3886, 0.3073]], "relaxed_in": "r²SCAN", "starting_structure": "a calculated one from the Alexandria database"}, "values": {"electron_mass_mₑ": 30, "electron_masses_by_direction_mₑ": {"in the ab plane": 20, "along c": "over 50"}, "electron_density_of_states_mass_mₑ": 27, "effective_density_of_conduction_states_at_300_K_per_cm3": 3.6e+21, "distance_to_the_next_conduction_band_of_its_spin_eV": 0.0, "hole_mass_mₑ": 2.6, "hole_masses_by_direction_mₑ": {"in the ab plane": 1.7, "along c": "over 50"}, "hole_density_of_states_mass_mₑ": 4.7, "effective_density_of_valence_states_at_300_K_per_cm3": 2.6e+20, "distance_to_the_next_valence_band_of_its_spin_eV": 0.39}, "ground_state": {"method": "r²SCAN", "program": "dft", "energy_above_hull_meV_per_atom": 39, "magnetic_order": "antiferromagnetic"}, "notes_on_the_results": {"notes": ["Spin–orbit coupling, which is left out, takes much of r²SCAN's gap, so the real masses may be far from these, and even several times lighter.", "Electrons: 20.5 mₑ in the ab plane and 1100 along c, with a harmonic mean of 30.4. Their density-of-states mass, with all bands and valleys, is 27.5 mₑ. At the edge's own wavevector, the next band of its spin lies 0.11 eV higher. Among the states within 0.1 eV of the edge, that vertical distance falls to zero.", "Holes: 1.73 mₑ in the ab plane and 200 along c, with a harmonic mean of 2.59. Their density-of-states mass, with all bands and valleys, is 4.73 mₑ. At the edge's own wavevector, the next band of its spin lies 0.54 eV lower. Among the states within 0.1 eV of the edge, that vertical distance falls to about 0.39 eV.", "The gap of these bands, 0.47 eV, is well under HSE06's, 1.65, but HSE06 can overstate the gaps of such compounds, so either may be the nearer.", "The real crystal may be a metal, without these band edges.", "The magnetic cell is twice as large as the crystal's primitive cell. That folds the bands, so the next band can be the same one, brought from another wavevector.", "The remaining notes are on the crystal's structure and ground state.", "Without a U, the gap in r²SCAN of a compound with moments on an open d shell can be several times too narrow.", "By the formula's charges, its Ir has four 5d electrons, and in an octahedron spin–orbit coupling usually leaves such an ion with no moment (J = 0). So the real crystal may well have no moments on Ir, and no order of them. In our tests K₂OsBr₆ and Ba₂YIrO₆ kept their moments even with the coupling, though both are really non-magnetic (Warzanowski et al., doi:10.1103/PhysRevB.108.125120, 2023; and Hammerath et al., arXiv:1707.06027, 2017)."]}, "run_times": {"this_property": ["r²SCAN single point with band energies, 6 runs (18 atoms, 196 k-points, spin-polarised): from 14 s (bands at 7 k-points) to 1.9 min (bands at 320 k-points) on 16 vCPUs (AMD EPYC), summing to 4.7 min.", "BoltzTraP2, band interpolation and Boltzmann transport (18 atoms, 8 bands, 139 irreducible k-points): 5 s on 4 vCPUs (AMD EPYC).", "Together these used 75 vCPU-minutes."]}}